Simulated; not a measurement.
{"formula": "BiTi8O7", "space_group": "Cmmm", "property": "Bader charges", "method": {"name": "r²SCAN, with Bader's analysis of the density", "program": "our DFT code", "known_error": "In our tests on over 100 crystals, our DFT code's and VASP's mean charges of an element differed by 0.01 e in the median, and by about 0.3 e at most, in perchlorates, where our DFT code's match a calculation with all the electrons."}, "notes": ["Sites are numbered by element in the order of the structure's list, and are given only where an element's atoms differ by 0.05 e or more.", "A Bader charge is not an oxidation state: in a salt it's usually smaller, and in an alloy it also counts how the atoms share the space.", "Our own script averages the atoms' charges, and gives any maximum of the density on a bond between two like atoms of a non-metal or metalloid to those atoms.", "Electrons between the atoms, as in an electride, count as an atom's unless the density has a maximum there.", "The values leave out spin–orbit coupling.", "The remaining notes are on the crystal's structure and ground state.", "Without a U, r²SCAN can turn an insulating oxide or halide with moments into a metal."], "caution": "The crystal's structure or ground state is in some doubt; see the notes after the results.", "structure": {"cell": {"a": 7.791, "b": 16.872, "c": 3.02}, "sites": [["Bi", "2a", 0, 0, 0], ["Ti", "4h", 0.328, 0, 0.5], ["Ti", "4j", 0, 0.2957, 0.5], ["Ti", "8p", 0.1841, 0.1713, 0], ["O", "2b", 0.5, 0, 0], ["O", "4j", 0, 0.1778, 0.5], ["O", "8q", 0.1777, 0.3795, 0.5]], "relaxed_in": "r²SCAN", "starting_structure": "a calculated one from the Materials Project"}, "values": {"mean_charges_e": {"Bi": -0.99, "Ti": 1.33, "O": -1.38}, "charges_of_unlike_sites_e": {"Ti1": 1.72, "Ti2": 1.27, "Ti3": 1.17, "O1": -1.33, "O2": -1.44, "O3": -1.36}, "mean_basin_volumes_Å3": {"Bi": 30.6, "Ti": 11.1, "O": 11.3}}, "ground_state": {"method": "r²SCAN", "program": "our DFT code", "energy_above_hull_meV_per_atom": 29, "magnetic_order": "ferromagnetic", "kind_of_order_is_decided_in_this_method": false}, "notes_on_the_results": {"notes": ["The remaining notes are on the crystal's structure and ground state.", "The magnetic order is undecided, since the lowest states are too close to rank with confidence. DFT often gives a metal weak moments that the real one lacks, so this one's may not be real."]}, "run_times": {"this_property": ["Our DFT code, r²SCAN single point with Bader charges (16 atoms, 576 k-points, spin-polarised): 41 s on 16 vCPUs (AMD EPYC)."]}}